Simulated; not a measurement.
{"formula": "AuAs2", "space_group": "Pnnm", "property": "Bader charges", "method": {"name": "r²SCAN, with Bader's analysis of the density", "program": "our DFT code", "known_error": "In our tests on over 100 crystals, our DFT code's and VASP's mean charges of an element differed by 0.01 e in the median, and by about 0.3 e at most, in perchlorates, where our DFT code's match a calculation with all the electrons."}, "notes": ["A Bader charge is not an oxidation state: in a salt it's usually smaller, and in an alloy it also counts how the atoms share the space.", "Our own script averages the atoms' charges, and gives any maximum of the density on a bond between two like atoms of a non-metal or metalloid to those atoms.", "Electrons between the atoms, as in an electride, count as an atom's unless the density has a maximum there.", "The values leave out spin–orbit coupling."], "caution": "The crystal's structure or ground state is in some doubt; see the notes after the results.", "structure": {"cell": {"a": 4.947, "b": 6.258, "c": 4.078}, "sites": [["Au", "2a", 0, 0, 0], ["As", "4g", 0.1989, 0.3836, 0]], "relaxed_in": "r²SCAN", "starting_structure": "a calculated one from the Alexandria database"}, "values": {"mean_charges_e": {"Au": -0.24, "As": 0.12}, "mean_basin_volumes_Å3": {"Au": 21.4, "As": 20.9}}, "ground_state": {"method": "r²SCAN", "program": "our DFT code", "energy_above_hull_meV_per_atom": 59, "magnetic_order": "none"}, "notes_on_the_results": {"notes": ["The remaining notes are on the crystal's structure and ground state.", "Another structure of this formula, one built by analogy with a form of AuGeAs, in space group C2/c, lies 54 meV per atom below the crystal."]}, "run_times": {"this_property": ["Our DFT code, r²SCAN single point with Bader charges (6 atoms, 720 k-points): 23 s on 4 vCPUs (Intel Xeon)."]}}